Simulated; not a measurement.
{"formula": "Ti8VSn2", "space_group": "Immm", "property": "relaxed structure and formation energy", "method": {"name": "r²SCAN", "program": "dft", "known_error": "On magnetic metals in our tests, it missed measured formation enthalpies by 0.08 eV per atom and volumes by 2% on average. Its competing phases and elements may have used any of our builds. Put on one zero, their energies agreed within 0.13 meV per atom in nine of ten, but about one magnetic run in fifty ended in another state."}, "notes": ["A learned potential took the relaxation's first steps, and DFT finished it. No distortion of lower symmetry was looked for, except any that an order of spins or orbitals brings, so the crystal may be unstable against one.", "The values with spin–orbit coupling rest on a further run, with no atom moved and the spins started along c. All the others leave it out.", "The hull is built from a list of measured and predicted phases of these elements, in the same method. Most of those were relaxed by a learned potential and then loosely by DFT, which in a few left the potential's cell as it was.", "In our tests the cohesive energies of 22 transition metals missed by 0.4 eV per atom on average, and a compound carries its elements' errors in proportion.", "The states at the Fermi level are averaged over about 0.1 eV.", "A label such as Ti1 counts that element's sites, in the structure's order.", "The formation energy is relative to ω-Ti (lower in r²SCAN than its usual form), bcc V and grey Sn.", "Our list of phases has no other structure of this formula, so none was compared.", "r²SCAN puts grey tin, the reference for Sn, about 0.1 eV per atom too far below white tin, the metal (against the real difference in Mehl et al., arXiv:2010.07168). So a metal's formation energy can be about 0.1 eV too high for each Sn atom, as our fit to measured intermetallics also finds, with a wide scatter. That changes its energy above the hull only where elemental Sn is a competing phase.", "r²SCAN can give a metal moments that are too large, or that the real one lacks, and can choose the wrong order."], "caution": "Some of these results are doubtful; see the notes after them.", "structure": {"cell": {"a": 4.739, "b": 6.289, "c": 13.142}, "sites": [["Ti", "4g", 0, 0.2637, 0], ["Ti", "4i", 0, 0, 0.1674], ["Ti", "8l", 0, 0.2229, 0.3719], ["V", "2b", 0, 0.5, 0.5], ["Sn", "4j", 0.5, 0, 0.308]], "relaxed_in": "r²SCAN", "before_relaxation": {"source": "a calculated one from the Alexandria database", "space_group": "Immm", "cell": {"a": 4.724, "b": 6.284, "c": 13.144}, "sites": [["Ti", "4g", 0, 0.2638, 0], ["Ti", "4i", 0, 0, 0.1665], ["Ti", "8l", 0, 0.2249, 0.3714], ["V", "2b", 0, 0.5, 0.5], ["Sn", "4j", 0.5, 0, 0.3083]]}}, "values": {"formation_energy_eV_per_atom": -0.184, "energy_above_hull_meV_per_atom": 68, "cohesive_energy_eV_per_atom": 4.61, "band_gap_eV": 0.0, "states_at_fermi_level_per_eV_per_atom": 0.7, "unenhanced_sommerfeld_coefficient_mJ_per_K2_per_mol_of_atoms": 1.66, "density_g_per_cm3": 5.69, "volume_Å3_per_atom": 17.8, "magnetic_order": "antiferromagnetic", "kind_of_order_is_decided_in_this_method": true, "net_moment_μB_per_formula_unit": 0.0, "formation_energy_with_spin_orbit_eV_per_atom": -0.184, "band_gap_with_spin_orbit_eV": 0.0, "states_at_fermi_level_with_spin_orbit_per_eV_per_atom": 0.7, "dimensions_of_bonding": 3, "is_polar": false, "nearest_neighbours_Å": {"Ti–V": 2.42, "Ti–Ti": 2.75, "Ti–Sn": 2.88}, "neighbours": {"Ti1": "8 Ti at 2.75 to 3.32 Å, 2 V at 2.89 Å and 2 Sn at 2.93 Å", "Ti2": "8 Ti (2 at 2.75, 4 at 2.99 and 2 at 3.03 Å), 4 Sn (2 at 3.00 and 2 at 3.16 Å) and 2 V at 3.23 Å", "Ti3": "1 V at 2.42 Å, 7 Ti at 2.80 to 3.37 Å and 3 Sn (2 at 2.88 and 1 at 2.94 Å)", "V": "12 Ti (4 at 2.42, 4 at 2.89 and 4 at 3.23 Å) [distorted cuboctahedron]", "Sn": "12 Ti at 2.88 to 3.16 Å [anticuboctahedron]"}, "lowest_mixture_of_other_formulas": [{"formula": "Ti3Sn", "space_group": "Pm-3n", "share_of_atoms": 0.727, "formation_energy_eV_per_atom": -0.344, "structure_is_by_analogy": true}, {"formula": "TiV2", "space_group": "I4/mmm", "share_of_atoms": 0.136, "formation_energy_eV_per_atom": -0.016, "structure_is_from": "Alexandria"}, {"formula": "Ti", "share_of_atoms": 0.136}], "energy_above_that_mixture_meV_per_atom": 68}, "notes_on_the_results": {"notes": ["In its magnetic order, a distortion shifts atoms by up to 0.01 Å, which is averaged out in the structure that is given."]}, "run_times": {"relaxation_and_ground_state": ["The learned potential PET-OMat, first guess at the structure, which DFT may not use (11 atoms): 7 s on 4 vCPUs (Intel Xeon).", "r²SCAN single point (11 atoms, 48 k-points, spin-polarised): 3.7 min on 4 vCPUs (AMD EPYC).", "r²SCAN single point, 2 runs (22 atoms, spin-polarised, light settings): 4.7 min (120 k-points) and 5.3 min (144 k-points) on 16 vCPUs (AMD EPYC).", "r²SCAN relaxation, 2 runs (spin-polarised, 6 steps): 22 s (11 atoms, 192 k-points) and 54 s (22 atoms, 120 k-points) on 16 vCPUs (AMD EPYC).", "r²SCAN single point (11 atoms, 240 k-points, light settings): 14 s on 4 vCPUs (AMD EPYC).", "r²SCAN single point, 22 runs (spin-polarised): from 9 s (11 atoms, 240 k-points, light settings) to 2.0 min (22 atoms, 144 k-points, light settings) on 16 vCPUs (AMD EPYC), summing to 12 min.", "r²SCAN single point with band energies (22 atoms, 288 k-points, bands at 196 k-points, spin-polarised): 1.7 min on 16 vCPUs (AMD EPYC).", "r²SCAN single point with density of states (22 atoms, 54 k-points, 432-point k-mesh for the density of states, spin-polarised): 46 s on 16 vCPUs (AMD EPYC).", "r²SCAN+SOC single point with density of states (22 atoms, 54 k-points, 432-point k-mesh for the density of states): 4.0 min on 16 vCPUs (AMD EPYC).", "Together these used 8.1 vCPU-hours."]}}